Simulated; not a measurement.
{"material": "amorphous SiO₂/largely crystalline HfO₂ with an oxide layer of 75% Ge and 25% Th", "family": "dipole layers between amorphous silica and largely crystalline hafnia", "design": {"dopant": "Ge", "codopant": "Th", "share": 25}, "added_cations_1e14_per_cm2": {"Ge": 5.44, "Th": 1.81}, "method": "Learned potentials made this structure. NEP89 quenched the two films, and PET-MAD relaxed them, and then, with every mass set to 25 u, melted the middle of the stack at 5000 K, held it at 3200 K for 4.5 ps, cooled it to 1400 K in 9 ps and then to 100 K, and relaxed it. r²SCAN at 500 eV (PAW, Γ point, dipole correction) then relaxed it for up to 12 steps, towards 0.12 eV/Å. Atoms tagged 0 stayed where the potentials put them, and those tagged 2 moved as one body. The undoped stacks' and crystalline oxides' values were calculated beforehand in the DFT code, with the same PAW files. A threshold shift is the vacuum step of a blank, which is the same stack with a layer of HfO₂, less this stack's.", "check_against_measurements": "This method missed its check: for six elements, differences between mean shifts were 0.32 V off, where 0.25 was allowed and predicting no change gives 0.44. That supports a large change's direction, and not its size. The other quantities are unchecked. No measured shift was compared for Ge. No measured shift was compared for Th.", "limits": "There is no silicon channel, gate metal or fixed charge, and the layer was put at the interface by hand. The potentials have no explicit long-range electrostatics. PET-MAD's energies favour large dipoles more than r²SCAN's do, so it probably exaggerates differences between layers. The slab's free faces can set its gap. The melt's height is fixed by an assumed volume for each oxide, which the added thickness mostly repeats.", "note": "This is one small glass. Its step scatters from glass to glass by 0.6 to 1.2 V, depending on the layer, so only the mean of many is a prediction. A state's shares are as the DFT code divides it among the atoms, and another division would give other shares.", "zero_of_the_shifts": "The blank only adds HfO₂ to HfO₂, which should shift nothing, yet its vacuum step lies 0.26 ± 0.05 V from that of the stack with no layer, for an unknown cause. So the zero of these shifts is unsure by about that much, and those from the blank were mostly more negative than the measured ones. This layer's mean shift is negative from the blank and positive from the stack with no layer, so the calculation doesn't show which way it moves a threshold.", "threshold_shift_of_all_cells_V": {"mean": -0.106, "standard_error": 0.07, "cells": 124, "mean_from_the_stack_with_no_layer": 0.166}, "r2SCAN": {"vacuum_step_hafnia_less_silica_eV": -0.543, "slab_gap_eV": 3.751, "highest_filled_state_shares": {"O": 0.96, "Si": 0.0, "Hf": 0.04, "Ge": 0.0, "Th": 0.0}, "lowest_empty_state_shares": {"O": 0.58, "Si": 0.03, "Hf": 0.12, "Ge": 0.24, "Th": 0.02}, "threshold_shift_V": -0.746, "largest_force_left_eV_per_angstrom": 0.088, "dopants": {"Ge": {"effective_coordination_number": 3.94, "oxygen_bond_angstrom": 1.761, "share_of_its_oxygens_on_Si": 0.24, "share_of_its_oxygens_on_Hf": 0.67}, "Th": {"effective_coordination_number": 5.9, "oxygen_bond_angstrom": 2.355, "share_of_its_oxygens_on_Si": 0.09, "share_of_its_oxygens_on_Hf": 0.91}}, "Si_O_Si_bridges": 43, "oxygens_on_one_Si": 10, "O_O_bonds": 0}, "structure_from_the_learned_potentials": {"cell_angstrom": [10.5, 10.5, 29.0], "elements": "O O O Si O Si Si Si Si O O O Si O O Si O O Si O Si O O Si O Si O Si O Si O O O O O Si O O Si O Si O O O O O O Si O O O O O O O Si O Si Si Si Si O Si O O O O O Si O O O O Hf O Hf Hf O O O O O O O O O Hf Hf O O O Hf O Hf O O O O Hf O Hf O O O Hf O Hf Hf O O O O Hf Hf Hf O Hf Hf O Hf O O O Hf Hf Hf O O O Hf O Hf O O O O O O O O Hf O O O O O O O O O Ge Ge Ge O Th O O O Ge Th O O O O Ge O Ge O", "tags": "101001111001011111000011000010001111110101010010000100011110101101010100221221221222211121211122222122112111212212211112111122121221112121111222111111111111111111111111", "positions_angstrom": [[2.383, 5.1, 10.443], [8.64, 5.703, 7.461], [1.922, 9.718, 9.021], [5.654, 4.928, 6.651], [6.681, 10.021, 8.761], [5.357, 0.379, 8.572], [2.756, 4.167, 11.739], [4.523, 7.795, 11.474], [1.437, 4.722, 9.152], [6.353, 4.644, 8.098], [8.553, 8.902, 7.343], [1.522, 3.111, 11.946], [1.719, 0.686, 8.442], [0.032, 2.596, 14.338], [6.477, 8.478, 14.768], [9.346, 3.553, 13.753], [4.826, 1.029, 9.953], [9.417, 4.186, 12.25], [2.967, 1.622, 5.873], [2.766, 3.223, 5.562], [8.082, 9.222, 8.84], [2.188, 3.916, 7.931], [9.239, 10.022, 9.616], [0.693, 2.467, 10.71], [8.873, 7.211, 5.314], [7.969, 4.474, 8.308], [9.904, 9.843, 5.302], [2.728, 4.519, 6.516], [7.58, 6.144, 11.852], [0.227, 0.651, 5.843], [0.451, 7.987, 6.684], [4.494, 1.259, 5.38], [5.983, 3.919, 14.059], [10.046, 1.468, 11.227], [8.365, 4.724, 9.859], [3.216, 8.804, 8.798], [1.66, 1.621, 9.74], [8.084, 10.389, 11.945], [8.563, 2.838, 5.92], [0.277, 3.742, 9.76], [8.208, 5.837, 5.89], [6.196, 2.274, 11.898], [2.876, 1.287, 7.467], [8.894, 0.068, 14.854], [8.455, 3.114, 7.534], [5.592, 3.574, 5.786], [3.673, 8.476, 10.307], [9.53, 8.482, 6.13], [0.432, 0.506, 7.459], [6.58, 5.996, 5.843], [1.726, 0.815, 5.181], [4.35, 9.702, 8.062], [4.114, 5.325, 6.777], [0.811, 6.047, 8.47], [7.326, 1.817, 5.505], [9.479, 10.439, 11.169], [6.053, 8.461, 11.843], [4.734, 1.817, 11.337], [6.776, 7.255, 10.93], [1.43, 6.865, 7.218], [6.575, 2.539, 13.445], [1.761, 5.754, 6.067], [8.923, 5.358, 11.251], [3.69, 7.664, 12.817], [8.563, 4.352, 5.234], [0.944, 7.304, 13.666], [5.712, 1.647, 7.618], [7.688, 7.847, 9.73], [5.797, 2.002, 6.048], [0.038, 9.365, 11.824], [2.737, 7.598, 7.848], [9.898, 2.016, 5.539], [8.187, 2.989, 22.006], [9.66, 9.988, 23.39], [4.664, 4.068, 16.876], [9.662, 2.988, 23.39], [1.823, 8.238, 22.287], [1.834, 8.28, 20.158], [0.456, 4.736, 23.758], [2.936, 6.488, 22.003], [5.992, 3.854, 19.364], [5.657, 6.49, 21.809], [8.515, 1.24, 23.819], [3.264, 4.738, 23.817], [8.185, 6.492, 22.006], [2.09, 10.372, 17.751], [2.688, 4.796, 17.861], [4.139, 4.274, 14.925], [0.456, 8.239, 23.761], [6.038, 1.509, 18.087], [5.656, 9.989, 21.809], [4.706, 7.587, 17.147], [8.152, 10.218, 18.227], [8.184, 7.85, 18.122], [0.41, 2.988, 21.802], [5.704, 1.238, 23.766], [2.938, 2.989, 22.002], [8.516, 8.241, 23.819], [4.41, 2.987, 23.393], [7.398, 0.997, 20.198], [7.073, 1.24, 22.294], [3.263, 1.239, 23.816], [2.787, 8.142, 16.025], [9.091, 6.171, 18.912], [7.075, 4.739, 22.292], [6.447, 6.226, 17.37], [0.472, 6.744, 19.63], [9.12, 10.074, 20.086], [0.407, 9.987, 21.803], [9.342, 3.516, 19.046], [0.408, 6.489, 21.804], [8.516, 4.741, 23.818], [2.726, 6.851, 14.36], [7.071, 8.24, 22.296], [1.825, 4.737, 22.287], [9.483, 1.943, 16.76], [0.738, 2.844, 19.586], [2.776, 10.018, 19.58], [7.33, 8.601, 20.068], [4.407, 9.988, 23.393], [9.92, 8.512, 19.129], [9.924, 1.211, 19.444], [1.09, 3.467, 17.674], [7.553, 9.785, 13.753], [1.824, 1.239, 22.286], [9.661, 6.489, 23.39], [7.566, 3.713, 17.119], [5.705, 4.738, 23.763], [3.895, 6.306, 18.309], [4.408, 6.487, 23.393], [5.659, 2.988, 21.808], [6.102, 10.064, 19.115], [4.296, 9.045, 18.667], [4.475, 0.809, 19.892], [3.263, 8.238, 23.815], [1.443, 4.815, 20.061], [0.455, 1.239, 23.758], [6.374, 8.676, 17.534], [8.742, 7.036, 16.358], [1.061, 6.146, 17.845], [8.201, 1.933, 18.348], [2.935, 9.989, 22.003], [8.184, 9.99, 22.006], [5.703, 8.238, 23.768], [2.489, 5.203, 15.732], [3.1, 4.979, 13.12], [9.025, 4.796, 14.741], [8.137, 2.486, 13.671], [4.768, 6.368, 15.186], [1.055, 0.114, 15.207], [2.342, 9.886, 16.129], [4.879, 2.403, 19.226], [4.24, 0.968, 14.142], [1.818, 1.203, 20.217], [7.273, 6.507, 14.768], [3.517, 2.437, 14.629], [3.345, 3.174, 18.974], [6.058, 1.109, 14.191], [10.139, 1.171, 15.357], [9.752, 4.752, 17.11], [8.682, 8.017, 13.45], [4.029, 0.775, 12.41], [3.98, 3.232, 11.254], [10.04, 6.551, 11.298], [6.152, 4.529, 17.741], [3.868, 10.247, 15.28], [10.208, 7.808, 12.564], [5.309, 6.554, 10.678]]}, "structure_after_r2SCAN": {"cell_angstrom": [10.5, 10.5, 29.0], "elements": "O O O Si O Si Si Si Si O O O Si O O Si O O Si O Si O O Si O Si O Si O Si O O O O O Si O O Si O Si O O O O O O Si O O O O O O O Si O Si Si Si Si O Si O O O O O Si O O O O Hf O Hf Hf O O O O O O O O O Hf Hf O O O Hf O Hf O O O O Hf O Hf O O O Hf O Hf Hf O O O O Hf Hf Hf O Hf Hf O Hf O O O Hf Hf Hf O O O Hf O Hf O O O O O O O O Hf O O O O O O O O O Ge Ge Ge O Th O O O Ge Th O O O O Ge O Ge O", "tags": "101001111001011111000011000010001111110101010010000100011110101101010100221221221222211121211122222122112111212212211112111122121221112121111222111111111111111111111111", "positions_angstrom": [[2.38, 5.056, 10.408], [8.64, 5.703, 7.461], [1.972, 9.727, 9.01], [5.654, 4.928, 6.651], [6.681, 10.021, 8.761], [5.347, 0.344, 8.515], [2.736, 4.08, 11.671], [4.531, 7.753, 11.412], [1.419, 4.708, 9.136], [6.353, 4.644, 8.098], [8.553, 8.902, 7.343], [1.464, 3.091, 11.91], [1.719, 0.686, 8.442], [0.004, 2.487, 14.202], [6.41, 8.36, 14.602], [9.313, 3.427, 13.622], [4.718, 0.927, 9.872], [9.437, 4.129, 12.157], [2.967, 1.622, 5.873], [2.766, 3.223, 5.562], [8.082, 9.222, 8.84], [2.188, 3.916, 7.931], [9.265, 10.018, 9.566], [0.632, 2.458, 10.677], [8.873, 7.211, 5.314], [7.969, 4.474, 8.308], [9.904, 9.843, 5.302], [2.728, 4.519, 6.516], [7.566, 6.08, 11.806], [0.227, 0.651, 5.843], [0.451, 7.987, 6.684], [4.494, 1.259, 5.38], [5.958, 3.802, 13.936], [9.986, 1.459, 11.192], [8.348, 4.681, 9.845], [3.257, 8.815, 8.745], [1.62, 1.612, 9.733], [8.021, 10.327, 11.829], [8.563, 2.838, 5.92], [0.244, 3.73, 9.71], [8.208, 5.837, 5.89], [6.13, 2.142, 11.795], [2.876, 1.287, 7.467], [8.914, -0.082, 14.648], [8.455, 3.114, 7.534], [5.592, 3.574, 5.786], [3.768, 8.502, 10.232], [9.53, 8.482, 6.13], [0.432, 0.506, 7.459], [6.58, 5.996, 5.843], [1.726, 0.815, 5.181], [4.373, 9.672, 7.935], [4.114, 5.325, 6.777], [0.811, 6.047, 8.47], [7.326, 1.817, 5.505], [9.448, 10.422, 11.13], [6.058, 8.406, 11.813], [4.662, 1.682, 11.271], [6.782, 7.213, 10.889], [1.43, 6.865, 7.218], [6.541, 2.42, 13.33], [1.761, 5.754, 6.067], [8.928, 5.326, 11.209], [3.656, 7.58, 12.713], [8.563, 4.352, 5.234], [0.908, 7.219, 13.559], [5.712, 1.647, 7.618], [7.703, 7.838, 9.716], [5.797, 2.002, 6.048], [0.013, 9.356, 11.786], [2.737, 7.598, 7.848], [9.898, 2.016, 5.539], [8.043, 2.72, 21.764], [9.517, 9.719, 23.148], [4.609, 3.882, 16.74], [9.518, 2.719, 23.148], [1.679, 7.969, 22.045], [1.727, 8.036, 19.928], [0.313, 4.467, 23.516], [2.792, 6.219, 21.761], [5.966, 3.707, 19.243], [5.514, 6.221, 21.567], [8.372, 0.97, 23.577], [3.12, 4.469, 23.575], [8.041, 6.222, 21.765], [1.938, 10.162, 17.596], [2.618, 4.58, 17.743], [4.1, 4.136, 14.813], [0.312, 7.97, 23.519], [5.961, 1.364, 17.948], [5.512, 9.719, 21.567], [4.615, 7.386, 16.995], [8.057, 10.003, 18.002], [8.062, 7.626, 17.943], [0.266, 2.718, 21.56], [5.561, 0.969, 23.524], [2.795, 2.719, 21.76], [8.372, 7.971, 23.577], [4.266, 2.718, 23.151], [7.31, 0.748, 19.984], [6.93, 0.97, 22.052], [3.119, 0.97, 23.574], [2.749, 8.009, 15.856], [8.998, 5.933, 18.703], [6.931, 4.47, 22.051], [6.369, 6.034, 17.252], [0.36, 6.522, 19.421], [9.025, 9.845, 19.876], [0.263, 9.718, 21.562], [9.265, 3.287, 18.83], [0.264, 6.22, 21.562], [8.373, 4.472, 23.576], [2.682, 6.706, 14.235], [6.928, 7.97, 22.054], [1.682, 4.467, 22.045], [9.412, 1.758, 16.557], [0.634, 2.593, 19.368], [2.692, 9.785, 19.401], [7.204, 8.363, 19.833], [4.263, 9.719, 23.152], [9.802, 8.277, 18.93], [9.82, 0.974, 19.223], [1.042, 3.237, 17.471], [7.485, 9.677, 13.625], [1.68, 0.97, 22.044], [9.517, 6.22, 23.148], [7.481, 3.51, 16.928], [5.561, 4.468, 23.521], [3.794, 6.113, 18.156], [4.264, 6.218, 23.151], [5.516, 2.718, 21.566], [6.005, 9.863, 18.881], [4.196, 8.849, 18.45], [4.385, 0.585, 19.698], [3.119, 7.969, 23.573], [1.338, 4.573, 19.834], [0.312, 0.97, 23.516], [6.283, 8.485, 17.31], [8.655, 6.845, 16.177], [0.97, 5.917, 17.65], [8.114, 1.707, 18.127], [2.791, 9.719, 21.761], [8.041, 9.72, 21.764], [5.56, 7.969, 23.526], [2.448, 5.056, 15.58], [3.116, 4.898, 13.017], [8.948, 4.646, 14.613], [8.112, 2.363, 13.482], [4.726, 6.225, 15.041], [1.093, 0.026, 14.991], [2.298, 9.746, 15.984], [4.845, 2.23, 19.178], [4.221, 0.835, 14.058], [1.709, 0.953, 19.986], [7.19, 6.384, 14.606], [3.479, 2.318, 14.449], [3.322, 2.998, 18.862], [6.041, 0.997, 14.098], [10.139, 1.022, 15.174], [9.687, 4.542, 16.937], [8.639, 7.941, 13.314], [4.007, 0.602, 12.33], [3.907, 3.094, 11.182], [10.024, 6.524, 11.211], [6.099, 4.333, 17.603], [3.867, 10.173, 15.261], [10.184, 7.78, 12.483], [5.322, 6.519, 10.61]]}, "run_times": ["melt and quench of 2 cells with the learned potential PET-MAD, 64 runs (168 atoms): 2,076 to 5,942 s each on 4 vCPUs (AMD EPYC, Intel Xeon).", "r²SCAN relaxation, 127 runs (168 atoms): 163 to 1,431 s each on 16 vCPUs (AMD EPYC, Intel Xeon).", "HSE06 single point, 4 runs (168 atoms): 518 to 877 s each on 16 vCPUs (AMD EPYC, Intel Xeon)."]}